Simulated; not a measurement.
{"formula": "BaNi4As2", "space_group": "Cmmm", "property": "electric field gradients and quadrupole couplings", "method": {"name": "r²SCAN", "program": "our DFT code", "known_error": "In our tests on 74 crystals, none a known magnet or with a U, 83 quadrupole couplings lay typically 10% from the measured ones, but small ones can be far off, and in four salts with nearly degenerate d orbitals Fe's Mössbauer splittings were mostly 1.6 to 3 times too large."}, "notes": ["The gradients are for atoms at rest. Vzz is the tensor's principal value of largest size. A coupling is the size of eQVzz/h, for the isotope's tabulated quadrupole moment Q (Stone, IAEA, INDC(NDS)-0833, 2021). A site's number counts its element's sites in the structure's order.", "The gradients are those of the magnetic state, whose order, uneven filling of the orbitals or slight distortion can give a site a gradient or an asymmetry that the structure's symmetry forbids. Where it makes a site's atoms differ, the largest is given. An NQR line leaves out the hyperfine field of that order, which would split it."], "caution": "Some of these results are doubtful; see the notes after them.", "values": {"sites": {"Ba": {"Vzz_1e21_V_per_m2": -10.6, "asymmetry": 0.04, "isotope": "137Ba", "quadrupole_coupling_size_MHz": 60.7, "highest_NQR_line_MHz": 30.4}, "Ni1": {"Vzz_1e21_V_per_m2": 1.88, "asymmetry": 0.41, "isotope": "61Ni", "quadrupole_coupling_size_MHz": 7.37, "highest_NQR_line_MHz": 3.79}, "Ni2": {"Vzz_1e21_V_per_m2": 0.97, "asymmetry": 0.44, "isotope": "61Ni", "quadrupole_coupling_size_MHz": 3.82, "highest_NQR_line_MHz": 1.97}, "As": {"Vzz_1e21_V_per_m2": -0.15, "asymmetry": 0.8, "Vzz_axis": "along a", "isotope": "75As", "quadrupole_coupling_size_MHz": 1.15, "highest_NQR_line_MHz": 0.631}}}, "structure": {"cell": {"a": 3.881, "b": 15.963, "c": 3.864}, "sites": [["Ba", "2a", 0, 0, 0], ["Ni", "4i", 0, 0.2988, 0], ["Ni", "4j", 0, 0.2008, 0.5], ["As", "4j", 0, 0.3768, 0.5]], "relaxed_in": "r²SCAN", "starting_structure": "a calculated one from the Alexandria database"}, "ground_state": {"method": "r²SCAN", "program": "our DFT code", "energy_above_hull_meV_per_atom": 67, "magnetic_order": "antiferromagnetic", "kind_of_order_is_decided_in_this_method": false}, "notes_on_the_results": {"notes": ["At As, a coarser mesh of k-points changes the gradient by 8%.", "By Löwdin's projections, As's p orbital along the axis of Vzz holds 1.29 electrons, and the two across it 1.29 each on average. These counts move charge from anions to cations, so they compare only between sites with like neighbours, and to about 0.03 electron. In our tests an imbalance of under 0.2 electron followed the gradient poorly.", "The gradient at Ni1 and Ni2 is less sure than the known error says. In our repeats of gradients over 0.3 × 10²¹ V/m² that passed our other checks, our DFT code's and VASP's sizes differed by over a quarter at 17 of 48 sites of Ni and 12 of 44 of Ir, against 4% of all others.", "At Ba, Ni1 and Ni2, a coarser mesh of k-points may change the gradient by up to a quarter, or by 0.04 × 10²¹ V/m² where it is small.", "The remaining notes are on the crystal's structure and ground state.", "Another structure of this formula, one from Alexandria in space group R-3m, lies 9 meV per atom below the crystal.", "The magnetic order is undecided, since the lowest states are too close to rank with confidence. DFT often gives a metal weak moments that the real one lacks, so this one's may not be real."]}, "run_times": {"this_property": ["Our DFT code, r²SCAN single point with electric field gradients, 2 runs (7 atoms, spin-polarised): 82 s (1,584 k-points) and 2.9 min (3,234 k-points) on 16 vCPUs.", "Our DFT code, r²SCAN single point (7 atoms, 800 k-points, spin-polarised): 95 s on 16 vCPUs (Intel Xeon).", "Together these used 94 vCPU-minutes."]}}